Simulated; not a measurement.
{"formula": "Zn2SiO4", "space_group": "I-42d", "property": "point defect", "of": {"defect": "interstitial Si"}, "method": {"name": "HSE06 supercell at one k-point, with the atoms held where r²SCAN left them after a search in PBEsol, and corrected for its size", "program": "VASP 6.6.1, with our DFT code for the band gap and the permittivities, and pydefect 0.10.1 for the correction", "known_error": "This sort of defect wasn't checked systematically, but donors' levels deeper than 0.1 eV were 0.3 eV from measured ones on average, and anion vacancies' 0.5 eV."}, "notes": ["Charges from +4 to 0 were calculated, in a supercell of 56 atoms whose images lie 9.5 Å apart. There, at one mean-value k-point, away from Γ, VASP relaxed 19 defect structures with PBEsol, and then, with r²SCAN, the best at each charge that the defect held. A relaxation stops, often at its first step in the second functional, once it is predicted to gain under 4 meV more in the first or 8 meV in the second, and that gain is counted. One that runs out of steps may have up to 50 meV left. The size correction (after Kumagai and Oba) uses a static permittivity of 8.8 to 9.0 by axis.", "Only its likeliest places were calculated, so a lower one may have been missed. Only the nearest neighbours are listed, so longer bonds may be left out.", "The remaining notes are on the crystal's structure and ground state.", "The measured crystal that matches it was made under high pressure, and may be only metastable at normal pressure.", "A real form can lie above another if it is made at high pressure or temperature. DFT can also misrank two forms, as r²SCAN puts rutile above anatase, and hcp Co above bcc.", "The gap in r²SCAN is typically 20 to 30% too narrow, by our tests."], "caution": "Some of these results are doubtful; see the notes after them.", "values": {"host_band_gap_eV": 4.74, "stable_charges": [4, 2, 0], "further_charges_may_be_stable": true, "transition_levels": [{"charges": "+4/+2", "above_valence_band_eV": 2.4, "below_conduction_band_eV": 2.33}, {"charges": "+2/0", "above_valence_band_eV": 4.04, "below_conduction_band_eV": 0.7}]}, "structure": {"cell": {"a": 7.013, "c": 6.441}, "sites": [["Zn", "8d", 0.3438, 0.25, 0.125], ["Si", "4a", 0, 0, 0], ["O", "16e", 0.0151, 0.693, 0.3921]], "relaxed_in": "r²SCAN", "starting_structure": "a measured one from the Crystallography Open Database"}, "ground_state": {"method": "r²SCAN", "program": "our DFT code", "energy_above_hull_meV_per_atom": 16, "magnetic_order": "none"}, "notes_on_the_results": {"notes": ["VASP then ran HSE06 on five of the defect's structures and on the perfect cell, with the atoms held. Those are the states that were stable in r²SCAN or might become so, and the hybrid hasn't tested any other charge. The valence-band top is the perfect cell's highest level, moved by r²SCAN's step from its k-point to the true top, and the gap of 4.7 eV is HSE06's by our DFT code.", "As the Fermi level rises through the gap, the defect's charge goes from +4 to +2, then 0. (+4/+2) lies 2.40 eV above the valence-band top and 2.33 eV below the conduction-band bottom. It takes more than one electron at once (negative U), and there the charge +3 lies 0.56 eV higher. (+2/0) lies 4.04 eV above the valence-band top and 0.70 eV below the conduction-band bottom. It takes more than one electron at once (negative U), and there the charge +1 lies 0.21 eV higher. No negative state was found to be stable in the gap.", "Counting from the valence-band top, the study from r²SCAN's energies, in the same gap, has (+4/+2) at 2.30 eV; (+2/0) at 4.02 eV.", "At a charge of +2, it has 3 O at 1.66 to 1.78 Å, and one Zn atom has moved 1.0 Å away from it. At a charge of 0, it has 2 O at 1.75 Å, and one Zn atom has moved 0.9 Å away from it. At a charge of +4, it has 4 O at 1.57 to 1.70 Å, and one Zn atom has moved 1.4 Å away from it.", "At a charge of +4 at least one starting structure didn't settle, or rearranged the whole cell, and is left out. No run was made at a negative charge, since the search stops where PBEsol shows no level of the defect's own for more electrons, so such a state isn't ruled out.", "HSE06 often makes so wide a gap too narrow, by a few tenths of an eV or, in the widest, by over 2 eV, so levels may lie further from one edge or both than is given, and one just inside the true gap may be missed.", "The remaining notes are on the crystal's structure and ground state.", "The crystal lies 16 meV per atom above another structure of this formula, a measured one (COD 9007627) in space group R-3."]}, "run_times": {"this_property": ["Our DFT code, r²SCAN single point (14 atoms, 4×4×4 k-mesh): 8 s on 4 vCPUs (AMD EPYC).", "Our DFT code, HSE06 single point with band energies (14 atoms, 32 k-points, bands at 1 k-point): 18 s on 16 vCPUs (AMD EPYC).", "Our DFT code, r²SCAN single point with band energies (14 atoms, 5×5×5 k-mesh, bands at 4 k-points): 11 s on 4 vCPUs (AMD EPYC).", "Our DFT code, r²SCAN DFPT Γ-point phonons, permittivity and Born charges with their ground state (14 atoms, 4×4×4 k-mesh, further k-points of its own for the field's response): 22 s on 16 vCPUs (AMD EPYC).", "pydefect, finite-size charge corrections, 23 runs: 2 to 3 s each on 4 vCPUs, summing to 52 s.", "Its runs, timed or not, include those on the perfect crystal, and the semilocal search for the defect's structures."]}}